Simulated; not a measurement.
{"formula": "Lu2GeO5", "space_group": "C2/c", "property": "relaxed structure and formation energy", "method": {"name": "r²SCAN", "program": "dft", "known_error": "On oxides and halides in our tests, it missed measured formation enthalpies by 0.07 eV per atom and volumes by 1% on average. Its competing phases and elements may have used any of our builds. Put on one zero, their energies agreed within 0.13 meV per atom in nine of ten, but about one magnetic run in fifty ended in another state."}, "notes": ["A learned potential took the relaxation's first steps, and DFT finished it. No distortion of lower symmetry was looked for, except any that an order of spins or orbitals brings, so the crystal may be unstable against one.", "The hull is built from a list of measured and predicted phases of these elements, in the same method. Most of those were relaxed by a learned potential and then loosely by DFT, which in a few left the potential's cell as it was.", "A label such as Lu1 counts that element's sites, in the structure's order.", "The formation energy is relative to hcp Lu (ferromagnetic in r²SCAN, unlike the real metal; the moments lower that metal by about 25 meV per Lu atom), diamond Ge and O₂ molecules.", "The relaxed crystal is itself among the listed phases, one from the Materials Project.", "The gap in r²SCAN is typically 20 to 30% too narrow, by our tests."], "structure": {"cell": {"a": 14.686, "b": 6.734, "c": 10.281, "beta": 121.82}, "sites": [["Lu", "8f", 0.0361, 0.2416, 0.4676], ["Lu", "8f", 0.137, 0.1271, 0.8389], ["Ge", "8f", 0.1857, 0.4035, 0.3081], ["O", "8f", 0.0166, 0.0987, 0.8973], ["O", "8f", 0.0834, 0.4889, 0.1299], ["O", "8f", 0.118, 0.2001, 0.3286], ["O", "8f", 0.1946, 0.1577, 0.6775], ["O", "8f", 0.2054, 0.4227, 0.9459]], "relaxed_in": "r²SCAN", "before_relaxation": {"source": "a calculated one from the Materials Project", "space_group": "C2/c", "cell": {"a": 14.605, "b": 6.68, "c": 10.182, "beta": 121.77}, "sites": [["Lu", "8f", 0.0356, 0.2413, 0.4676], ["Lu", "8f", 0.1364, 0.1278, 0.839], ["Ge", "8f", 0.1861, 0.4035, 0.3087], ["O", "8f", 0.0167, 0.0996, 0.8974], ["O", "8f", 0.0827, 0.4897, 0.1293], ["O", "8f", 0.1176, 0.1984, 0.3289], ["O", "8f", 0.1932, 0.1568, 0.677], ["O", "8f", 0.2053, 0.4218, 0.9481]]}}, "values": {"formation_energy_eV_per_atom": -3.137, "energy_above_hull_meV_per_atom": 19, "cohesive_energy_eV_per_atom": 6.48, "band_gap_eV": 4.32, "gap_is_direct": true, "least_direct_gap_eV": 4.32, "density_g_per_cm3": 7.73, "volume_Å3_per_atom": 13.5, "magnetic_order": "none", "dimensions_of_bonding": 3, "is_polar": false, "nearest_neighbours_Å": {"Ge–O": 1.73, "Lu–O": 2.14}, "neighbours": {"Lu1": "7 O (6 at 2.14 to 2.37 and 1 at 2.68 Å)", "Lu2": "6 O at 2.15 to 2.29 Å", "Ge": "4 O (1 at 1.73, 2 at 1.74 and 1 at 1.77 Å) [GeO₄ tetrahedron, angles 99 to 116°]", "O1": "4 Lu at 2.14 to 2.37 Å", "O2, O4 and O5": "1 Ge at 1.73 to 1.74 Å and 2 Lu at 2.23 to 2.31 Å", "O3": "1 Ge at 1.77 Å and 3 Lu (1 at 2.22, 1 at 2.32 and 1 at 2.68 Å)"}, "shortest_distances_of_other_pairs_Å": {"Lu–Ge": 3.18, "Lu–Lu": 3.38, "Ge–Ge": 3.94}, "lowest_mixture_of_other_formulas": [{"formula": "Lu2Ge2O7", "space_group": "Fd-3m", "share_of_atoms": 0.688, "formation_energy_eV_per_atom": -2.836, "structure_is_by_analogy": true}, {"formula": "Lu2O3", "space_group": "Ia-3", "share_of_atoms": 0.312, "formation_energy_eV_per_atom": -3.86, "structure_is_from": "the Materials Project"}], "energy_above_that_mixture_meV_per_atom": 19}, "notes_on_the_results": {"notes": ["Through its 7 O, Lu1 shares edges with 6 Lu and 1 Ge, and corners with 1 Lu and 3 Ge. Through its 6 O, Lu2 shares edges with 5 Lu, and corners with 1 Lu (Lu–O–Lu 140°) and 4 Ge. Through its 4 O, Ge shares an edge with 1 Lu, and corners with 7 Lu.", "Another structure of this formula, one from the Materials Project in space group P2_1/c, lies 6 meV per atom below the crystal. That structure has a formation energy of −3.143 eV per atom and 12.8 Å³ per atom, and is listed with 32 atoms in its primitive cell. On its own mesh of k-points, that structure's gap is 4.3 eV in r²SCAN.", "The Lu₂Ge₂O₇ in the mixture lies 18 meV per atom below a measured form, which is in space group P4_12_12 (COD 1563634).", "No moments survive from a start with parallel spins.", "The band gap is direct, at Γ."]}, "run_times": {"relaxation_and_ground_state": ["The learned potential PET-MAD, first guess at the structure, which DFT may not use (32 atoms): 12 s on 4 vCPUs (AMD EPYC).", "r²SCAN single point, 2 runs (32 atoms): 17 s (30 k-points, spin-polarised) and 22 s (108 k-points) on 16 vCPUs (AMD EPYC).", "r²SCAN relaxation (32 atoms, 30 k-points, 6 steps): 21 s on 16 vCPUs (AMD EPYC).", "r²SCAN single point with band energies, 2 runs (32 atoms, 30 k-points): 13 s (bands at 10 k-points) and 27 s (bands at 65 k-points) on 16 vCPUs (AMD EPYC).", "Together these used 27 vCPU-minutes."]}}